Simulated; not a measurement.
{"formula": "MnAlSi", "space_group": "Pnma", "property": "band gap under pressure", "method": {"name": "r²SCAN, from cells of slightly less and more volume with the shape and atoms relaxed, at 0 K", "program": "dft", "known_error": "In our tests of r²SCAN on nine mostly stiff crystals without moments, the gap's dE/d ln V was on average 1.0 eV from the measured one and its dE/dP 7 meV per GPa, though a soft crystal's error per GPa can be many times that."}, "notes": ["The remaining notes are on the crystal's structure and ground state.", "In an intermetallic compound, boride, carbide or silicide of a transition metal, the gap in r²SCAN can be too wide as well as too narrow."], "caution": "Some of these results are doubtful; see the notes after them.", "structure": {"cell": {"a": 6.014, "b": 3.022, "c": 7.819}, "sites": [["Mn", "4c", 0.1238, 0.25, 0.2446], ["Al", "4c", 0.1275, 0.25, 0.5877], ["Si", "4c", 0.1246, 0.25, 0.9047]], "relaxed_in": "r²SCAN", "starting_structure": "a calculated one from the Open Quantum Materials Database"}, "values": {"gap_slope_with_pressure_meV_per_GPa": 2.2, "gap_slope_with_log_volume_eV": -0.42, "least_direct_gap_slope_with_log_volume_eV": -1.23, "hydrostatic_bulk_modulus_GPa": 191}, "ground_state": {"method": "r²SCAN", "program": "dft", "energy_above_hull_meV_per_atom": 62, "band_gap_eV": 0.82, "magnetic_order": "none"}, "notes_on_the_results": {"notes": ["With 2% less and more volume (steps of 0.02 in ln V), and the shape and atoms relaxed, the pressure changes by +3.98 and −3.65 GPa, which is a bulk modulus of 191 GPa. Each 1% of volume changes a by 0.35%, b by 0.34% and c by 0.30%.", "The r²SCAN gap changes by +9 meV when squeezed and by −8 meV when stretched, so dE/d ln V is −0.42 eV and dE/dP is 2.2 meV per GPa.", "The least direct gap changes by +25 meV when squeezed and by −24 meV when stretched, so its dE/d ln V is −1.23 eV and its dE/dP is 6.4 meV per GPa.", "A slope of under 1 eV in the volume is within the method's error, so even its sign is unsure.", "The remaining notes are on the crystal's structure and ground state.", "The crystal lies 62 meV per atom above another structure of this formula, one from our own calculations in space group P4/nmm."]}, "run_times": {"this_property": ["r²SCAN relaxation in a fixed cell, 6 runs (12 atoms, 264 k-points): from 7 s (2 steps) to 18 s (4 steps) on 16 vCPUs (AMD EPYC), summing to 73 s.", "r²SCAN single point with band energies, 3 runs (12 atoms, 168 k-points): from 13 s (bands at 55 k-points) to 15 s (bands at 57 k-points) on 4 vCPUs (AMD EPYC), summing to 41 s.", "Together these used 22 vCPU-minutes."]}}